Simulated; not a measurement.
{"formula": "K2HgBrCl3", "space_group": "R-3m", "property": "relaxed structure and formation energy", "method": {"name": "r²SCAN+rVV10", "program": "dft"}, "notes": ["A learned potential took the relaxation's first steps, and DFT finished it. No distortion of lower symmetry was looked for, except any that an order of spins or orbitals brings, so the crystal may be unstable against one.", "The values with spin–orbit coupling rest on a further run, with no atom moved. All the others leave it out.", "The hull is built from a list of measured and predicted phases of these elements, in the same method. Most of those were relaxed by a learned potential and then loosely by DFT, which in a few left the potential's cell as it was.", "A label such as K1 counts that element's sites, in the structure's order.", "The formation energy is relative to bcc K, solid Hg, solid Br₂ and Cl₂ molecules.", "Our list of phases has no other structure of this formula, so none was compared.", "The gap of a halide in r²SCAN+rVV10 is typically 25 to 35% too narrow, by our tests.", "With spin–orbit coupling a gap in r²SCAN+rVV10 is usually too narrow, so it needn't be nearer the real one than the gap without."], "structure": {"cell": {"a": 8.505, "c": 21.884}, "sites": [["K", "3a", 0, 0, 0], ["K", "9d", 0.5, 0, 0.5], ["Hg", "6c", 0, 0, 0.3814], ["Br", "6c", 0, 0, 0.2612], ["Cl", "18h", 0.163, 0.837, 0.582]], "relaxed_in": "r²SCAN+rVV10", "before_relaxation": {"source": "a calculated one from the Alexandria database", "space_group": "R-3m", "cell": {"a": 8.701, "c": 22.36}, "sites": [["K", "3a", 0, 0, 0], ["K", "9d", 0.5, 0, 0.5], ["Hg", "6c", 0, 0, 0.381], ["Br", "6c", 0, 0, 0.2614], ["Cl", "18h", 0.1619, 0.8381, 0.5822]]}}, "values": {"formation_energy_eV_per_atom": -1.547, "energy_above_hull_meV_per_atom": 74, "cohesive_energy_eV_per_atom": 2.69, "band_gap_eV": 3.0, "gap_is_direct": true, "least_direct_gap_eV": 3.0, "density_g_per_cm3": 3.38, "volume_Å3_per_atom": 32.64, "magnetic_order": "none", "formation_energy_with_spin_orbit_eV_per_atom": -1.544, "band_gap_with_spin_orbit_eV": 2.89, "least_direct_gap_with_spin_orbit_eV": 2.89, "dimensions_of_bonding": 3, "is_polar": false, "nearest_neighbours_Å": {"Hg–Cl": 2.53, "Hg–Br": 2.63, "K–Cl": 3.06}, "neighbours": {"K1": "6 Cl at 3.12 Å [KCl₆ octahedron]", "K2": "4 Cl at 3.06 Å and 2 Br at 3.21 Å [KCl₄Br₂ octahedron, angles 86 to 94°]", "Hg": "3 Cl at 2.53 Å and 1 Br at 2.63 Å [HgCl₃Br tetrahedron]", "Br": "1 Hg at 2.63 Å and 3 K at 3.21 Å", "Cl": "1 Hg at 2.53 Å and 3 K (2 at 3.06 and 1 at 3.12 Å)"}, "lowest_mixture_of_other_formulas": [{"formula": "K4HgCl6", "space_group": "R-3c", "share_of_atoms": 0.524, "formation_energy_eV_per_atom": -1.914, "structure_is_by_analogy": true}, {"formula": "KHgBr3", "space_group": "Pnma", "share_of_atoms": 0.238, "formation_energy_eV_per_atom": -1.136, "structure_is_by_analogy": true}, {"formula": "KHgCl3", "space_group": "Pnma", "share_of_atoms": 0.238, "formation_energy_eV_per_atom": -1.458, "structure_is_by_analogy": true}], "energy_above_that_mixture_meV_per_atom": 74}, "notes_on_the_results": {"notes": ["No moments survive from a start with parallel spins.", "The band gap is direct, at Γ."], "on_the_method": {"known_error": "On compounds with a large volume per atom in our tests, it missed measured formation enthalpies by 0.06 eV per atom and volumes by 1.7% on average. Its competing phases and elements may have used any of our builds. Put on one zero, their energies agreed within 0.13 meV per atom in nine of ten, but about one magnetic run in fifty ended in another state."}}, "run_times": {"relaxation_and_ground_state": ["The learned potential PET-MAD, first guess at the structure, which DFT may not use (14 atoms): 11 s on 4 vCPUs (Intel Xeon).", "r²SCAN+rVV10 single point, 3 runs (14 atoms): from 6 s (16 k-points) to 22 s (108 k-points) on 4 vCPUs (Intel Xeon), summing to 49 s.", "r²SCAN+rVV10 relaxation (14 atoms, 25 k-points, 6 steps): 9 s on 16 vCPUs (Intel Xeon).", "r²SCAN+rVV10 single point with band energies (14 atoms, 3×3×3 k-mesh, bands at 35 k-points): 7 s on 16 vCPUs (Intel Xeon).", "r²SCAN+rVV10 single point with band energies (14 atoms, 3×3×3 k-mesh, bands at 3 k-points): 8 s on 4 vCPUs (Intel Xeon).", "r²SCAN+rVV10+SOC single point with band energies, 2 runs (14 atoms, 16 k-points): 10 s (with a search for the band edges over many further k-points) and 11 s (bands at 7 k-points) on 16 vCPUs (Intel Xeon).", "Together these used 14 vCPU-minutes."]}}